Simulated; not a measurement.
{"formula": "BaCu2(PO4)2·H2O", "space_group": "P2_12_12_1", "property": "effective masses", "method": {"name": "r²SCAN without spin–orbit coupling or phonons, as the bare bands' conductivity masses, averaged over each edge's carriers at 300 K", "program": "The DFT code and BoltzTraP2 26.3.1"}, "notes": ["A carrier's mass is the harmonic mean over directions.", "The distance to the next band is the least at one k-point, among the states within 0.1 eV of the edge.", "The moments are held in their order, which a real crystal may have lost at 300 K. Another order, even of nearly the same energy, can halve or double a heavy mass.", "Values are capped at 50 mₑ. A heavier mass is only rough, and the interpolation's noise can make it far too light.", "The remaining notes are on the crystal's structure and ground state.", "r²SCAN can choose the wrong magnetic order, or give one to a crystal that really has none."], "caution": "Some of these results are doubtful; see the notes after them.", "values": {"electron_mass_mₑ": 17, "electron_masses_by_direction_mₑ": {"along b": 8.7, "along a": 19, "along c": "over 50"}, "electron_density_of_states_mass_mₑ": 8.8, "effective_density_of_conduction_states_at_300_K_per_cm3": 6.5e+20, "distance_to_the_next_conduction_band_of_its_spin_eV": 0.0, "hole_mass_mₑ": 42, "hole_masses_by_direction_mₑ": {"along b": 23, "along c": "over 50", "along a": "over 50"}, "hole_density_of_states_mass_mₑ": 13, "effective_density_of_valence_states_at_300_K_per_cm3": 1.1e+21, "distance_to_the_next_valence_band_of_its_spin_eV": 0.0}, "structure": {"cell": {"a": 5.159, "b": 9.74, "c": 14.649}, "sites": [["Ba", "4a", 0.005, 0.0219, 0.4643], ["Cu", "4a", 0.0202, 0.7523, 0.2601], ["Cu", "4a", 0.1006, 0.9872, 0.7195], ["H", "4a", 0.016, 0.0817, 0.0863], ["H", "4a", 0.1391, 0.4811, 0.3524], ["P", "4a", 0.0139, 0.7761, 0.8663], ["P", "4a", 0.0197, 0.6975, 0.6233], ["O", "4a", 0.0093, 0.354, 0.8757], ["O", "4a", 0.0139, 0.0397, 0.1472], ["O", "4a", 0.0249, 0.1362, 0.9702], ["O", "4a", 0.0509, 0.8232, 0.9633], ["O", "4a", 0.0576, 0.6192, 0.8602], ["O", "4a", 0.1912, 0.1341, 0.8093], ["O", "4a", 0.2107, 0.3467, 0.1593], ["O", "4a", 0.2246, 0.8452, 0.8024], ["O", "4a", 0.245, 0.6794, 0.1686]], "relaxed_in": "r²SCAN", "starting_structure": "a measured one from the Crystallography Open Database"}, "ground_state": {"method": "r²SCAN", "program": "dft", "energy_above_hull_meV_per_atom": 0, "magnetic_order": "antiferromagnetic"}, "notes_on_the_results": {"notes": ["Electrons: 8.73 mₑ along b, 18.8 along a and 94 along c, with a harmonic mean of 16.8. Their density-of-states mass, with all bands and valleys, is 8.79 mₑ. At the edge's own wavevector, the next band of its spin lies 0.02 eV higher. Among the states within 0.1 eV of the edge, that vertical distance falls to zero.", "Holes: 22.6 mₑ along b, 72 along c and 77 along a, with a harmonic mean of 42.3. Their density-of-states mass, with all bands and valleys, is 12.6 mₑ. At the edge's own wavevector, the next band of its spin lies 0.04 eV lower. Among the states within 0.1 eV of the edge, that vertical distance falls to zero.", "The gap of these bands, 1.74 eV, is well under HSE06's, 3.99, but HSE06 can overstate the gaps of such compounds, so either may be the nearer.", "The magnetic cell is twice as large as the crystal's primitive cell. That folds the bands, so the next band can be the same one, brought from another wavevector.", "The remaining notes are on the crystal's structure and ground state.", "Without a U, the gap in r²SCAN of a compound with moments on an open d shell can be several times too narrow."], "on_the_method": {"known_error": "We have no test on magnets or on bands as narrow as its electrons' and holes', whose masses depend strongly on the functional, and whose real carriers often hop as small polarons."}}, "run_times": {"this_property": ["r²SCAN single point with band energies, 9 runs (128 atoms, 36 k-points, spin-polarised): from 3.9 min (bands at 8 k-points) to 19 min (bands at 108 k-points) on 16 vCPUs (AMD EPYC), summing to 2.2 h.", "BoltzTraP2, band interpolation and Boltzmann transport (128 atoms, 48 bands, 77 irreducible k-points): 5 s on 4 vCPUs (AMD EPYC).", "Together these used 36 vCPU-hours."]}}